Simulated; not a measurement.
{"series": "Loss of X from AlIX2 as a radical, in the gas", "what_changes": "the ligand X", "about": "These values are gathered from the members' own records, and the series may have further members that aren't given here. A pair of members is compared in the methods that have both. The methods disagree on it if two put it in opposite orders, each by more than any stated margin, and it's otherwise too close to tell if one is within that margin. Signs are counted likewise. A percentage is null where the mean size is within the margin. Agreement between methods doesn't show that they're right.", "quantities": [{"quantity": "the reaction's enthalpy at 298 K, in kJ/mol", "methods_and_checks": ["Single points, in Gaussian bases, on PBE0-D3(BJ) structures, with shared vibrational and spin–orbit terms. CCSD(T) is in a triple-zeta basis, with MP2's correction to quadruple zeta. A member may never have been made. The check that follows covers only the members that are marked as within it. On 36 measured main-group bond enthalpies (nearly all to H, halogens or alkyls, and none of them to Ga or In), ωB97M-V is off by a mean of 10 kJ/mol (3.1%), and passes the marks that were set beforehand."], "members": [{"member": "AlH2I (X = H)", "ωB97M-V": 349.2, "PBE0-D3(BJ)": 323.6, "r²SCAN-D4": 326.8, "ωB97M(2)": 346.5, "CCSD(T)": 346.2}, {"member": "AlMe2I (X = Me)", "ωB97M-V": 349.2, "PBE0-D3(BJ)": 326.2, "r²SCAN-D4": 313.0, "ωB97M(2)": 345.8, "CCSD(T)": 339.1}], "agreement": {"margin": 4.0, "all methods": {"on_each_member's_sign": {"agree": 2, "disagree": 0}, "on_each_pair's_order": {"agree": 0, "disagree": 0, "too_close_to_tell": 1}}, "PBE0-D3(BJ) against ωB97M-V": {"on_each_member's_sign": {"agree": 2, "disagree": 0}, "on_each_pair's_order": {"agree": 0, "disagree": 0, "too_close_to_tell": 1}, "mean_difference": -24.3, "mean_absolute_difference_as_percent_of_the_mean_size": 7.0, "mean_absolute_difference_in_changes_between_members_as_percent_of_their_mean_size": null}, "r²SCAN-D4 against ωB97M-V": {"on_each_member's_sign": {"agree": 2, "disagree": 0}, "on_each_pair's_order": {"agree": 0, "disagree": 0, "too_close_to_tell": 1}, "mean_difference": -29.3, "mean_absolute_difference_as_percent_of_the_mean_size": 8.4, "mean_absolute_difference_in_changes_between_members_as_percent_of_their_mean_size": null}, "ωB97M(2) against ωB97M-V": {"on_each_member's_sign": {"agree": 2, "disagree": 0}, "on_each_pair's_order": {"agree": 0, "disagree": 0, "too_close_to_tell": 1}, "mean_difference": -3.05, "mean_absolute_difference_as_percent_of_the_mean_size": 0.9, "mean_absolute_difference_in_changes_between_members_as_percent_of_their_mean_size": null}, "CCSD(T) against ωB97M-V": {"on_each_member's_sign": {"agree": 2, "disagree": 0}, "on_each_pair's_order": {"agree": 0, "disagree": 0, "too_close_to_tell": 1}, "mean_difference": -6.55, "mean_absolute_difference_as_percent_of_the_mean_size": 1.9, "mean_absolute_difference_in_changes_between_members_as_percent_of_their_mean_size": null}}}, {"quantity": "the length of the bond that breaks, in Å", "methods_and_checks": ["Relaxed in PBE0-D3(BJ), in the DFT code. On 33 measured gas-phase bond lengths, PBE0-D3(BJ) is off by a mean of 0.009 Å (0.5%), and passes the marks that were set beforehand."], "members": [{"member": "AlH2I (X = H)", "PBE0-D3(BJ)": 1.575}, {"member": "AlMe2I (X = Me)", "PBE0-D3(BJ)": 1.942}]}]}